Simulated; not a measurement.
{"formula": "NaLiB2N2H10", "space_group": "P-1", "property": "Bader charges", "method": {"name": "r²SCAN+rVV10, with Bader's analysis of the density", "program": "our DFT code", "known_error": "In our tests on over 100 crystals, our DFT code's and VASP's mean charges of an element differed by 0.01 e in the median, and by about 0.3 e at most, in perchlorates, where our DFT code's match a calculation with all the electrons."}, "notes": ["Sites are numbered by element in the order of the structure's list, and are given only where an element's atoms differ by 0.05 e or more.", "A Bader charge is not an oxidation state: in a salt it's usually smaller, and in an alloy it also counts how the atoms share the space.", "Our own script averages the atoms' charges, and gives any maximum of the density on a bond between two like atoms of a non-metal or metalloid to those atoms.", "The remaining notes are on the crystal's structure and ground state.", "The gap in r²SCAN+rVV10 is typically 20 to 30% too narrow, by our tests."], "caution": "The crystal's structure or ground state is in some doubt; see the notes after the results.", "structure": {"cell": {"a": 4.867, "b": 6.816, "c": 8.739, "alpha": 102.79, "beta": 102.88, "gamma": 102.53}, "sites": [["Na", "2i", 0.1581, 0.2684, 0.4799], ["Li", "2i", 0.4766, 0.0569, 0.8651], ["B", "2i", -0.0078, 0.8708, 0.2567], ["B", "2i", 0.3962, 0.6748, 0.7019], ["N", "2i", 0.1539, 0.7517, 0.1522], ["N", "2i", 0.5412, 0.7744, 0.8893], ["H", "2i", 0.0342, 0.9703, 0.7851], ["H", "2i", 0.1388, 0.5748, 0.6758], ["H", "2i", 0.14, 0.927, 0.4003], ["H", "2i", 0.2113, 0.6392, 0.2013], ["H", "2i", 0.0228, 0.6725, 0.0373], ["H", "2i", 0.2566, 0.2317, 0.7511], ["H", "2i", 0.2371, 0.1824, 0.0899], ["H", "2i", 0.4017, 0.812, 0.6303], ["H", "2i", 0.5002, 0.3387, 0.0534], ["H", "2i", 0.5257, 0.554, 0.642]], "relaxed_in": "r²SCAN+rVV10", "starting_structure": "a measured one from the Crystallography Open Database"}, "values": {"mean_charges_e": {"Na": 0.88, "Li": 0.89, "B": 1.94, "N": -1.49, "H": -0.27}, "charges_of_unlike_sites_e": {"H1": -0.68, "H2": -0.67, "H3": -0.68, "H4": 0.36, "H5": 0.34, "H6": -0.69, "H7": 0.36, "H8": -0.68, "H9": 0.35, "H10": -0.69}, "mean_basin_volumes_Å3": {"Na": 9.2, "Li": 3.2, "B": 2.9, "N": 16.2, "H": 8.2}}, "ground_state": {"method": "r²SCAN+rVV10", "program": "our DFT code", "energy_above_hull_meV_per_atom": 35, "magnetic_order": "none"}, "notes_on_the_results": {"notes": ["The remaining notes are on the crystal's structure and ground state.", "Its volume ends 9% smaller than in the measured structure from which it began, which is beyond the usual error.", "Learned potentials relaxed some other structures of this formula and put them higher, and DFT didn't calculate them, so one may still be lower."]}, "run_times": {"this_property": ["Our DFT code, r²SCAN+rVV10 single point with Bader charges (32 atoms, 160 k-points): 15 s on 16 vCPUs (AMD EPYC)."]}}